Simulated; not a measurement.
{"formula": "C8H10FeO4", "space_group": "P-1", "property": "band gap", "method": {"name": "HSE06, without phonons or spin–orbit coupling", "program": "The DFT code for HSE06 without symmetry, with its own PAW data, and the DFT code for the rest", "known_error": "In our tests on 44 magnetic insulators of 3d metals, HSE06 missed the measured gap, mostly an edge of absorption, by 0.7 eV on average, and was usually too wide."}, "notes": ["Whether the gap is direct is judged in the zone of the magnetic cell, which is twice as large as the crystal's primitive cell and folds its bands.", "Excitations within a partly filled d shell can absorb light far below this gap.", "The remaining notes are on the crystal's structure and ground state.", "r²SCAN+rVV10 can choose the wrong magnetic order, or give one to a crystal that really has none."], "values": {"band_gap_eV": 3.02, "gap_type": "direct", "least_direct_gap_eV": 3.02}, "structure": {"cell": {"a": 5.142, "b": 6.534, "c": 13.069, "alpha": 99.48, "beta": 100.93, "gamma": 102.25}, "sites": [["Fe", "2i", 0.2398, 0.3941, 0.4548], ["H", "2i", 0.0436, 0.9938, 0.1456], ["H", "2i", 0.0859, 0.9759, 0.6744], ["H", "2i", 0.1294, 0.704, 0.7859], ["H", "2i", 0.1629, 0.9408, 0.9612], ["H", "2i", 0.1771, 0.3449, 0.78], ["H", "2i", 0.258, 0.339, 0.9721], ["H", "2i", 0.312, 0.8234, 0.2188], ["H", "2i", 0.4708, 0.8476, 0.8466], ["H", "2i", 0.4514, 0.7593, 0.0336], ["H", "2i", 0.4853, 0.5107, 0.1552], ["C", "2i", 0.1678, 0.0074, 0.8899], ["C", "2i", 0.2681, 0.8644, 0.81], ["C", "2i", 0.2884, 0.9605, 0.7111], ["C", "2i", 0.3452, 0.2371, 0.9201], ["C", "2i", 0.3727, 0.8069, 0.6323], ["C", "2i", 0.3756, 0.3291, 0.8218], ["C", "2i", 0.4826, 0.1843, 0.7432], ["C", "2i", 0.5036, 0.2871, 0.6487], ["O", "2i", 0.1847, 0.6561, 0.5667], ["O", "2i", 0.293, 0.2424, 0.5733], ["O", "2i", 0.2763, 0.5782, 0.3476], ["O", "2i", 0.3784, 0.1773, 0.3635]], "relaxed_in": "r²SCAN+rVV10", "starting_structure": "a measured one from the Crystallography Open Database"}, "ground_state": {"method": "r²SCAN+rVV10", "program": "dft", "energy_above_hull_meV_per_atom": 115, "band_gap_eV": 0.66, "magnetic_order": "antiferromagnetic"}, "notes_on_the_results": {"notes": ["HSE06 was run without symmetry, from five starts, in each of which it was first converged with the atoms moved at random by about 0.03 Å in each coordinate.", "All five reached the state that is given.", "That state lies 18 meV per atom below the one that HSE06 reaches from the usual start, with symmetry, on the same structure.", "Further starts, or a larger cell, might reach a lower state.", "The structure wasn't relaxed in HSE06's state, and any distortion would change the gap."]}, "run_times": {"this_property": ["HSE06 single point with band energies (92 atoms, 12 k-points, bands at 6 k-points, spin-polarised): 2.0 min on 32 vCPUs (AMD EPYC).", "HSE06 single point with band energies (92 atoms, 12 k-points, spin-polarised, from the usual start, bands at 6 k-points): 1.9 min on 16 vCPUs (Intel Xeon).", "HSE06 search for a lower state (92 atoms, 12 k-points, spin-polarised, without symmetry, with all 5 starts and their SCFs on moved atoms, bands at 6 k-points): 35 min on 16 vCPUs (Intel Xeon).", "Together these used 11 vCPU-hours."]}}